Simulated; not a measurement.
{"formula": "ZrMo2O8", "space_group": "P-3m1", "property": "lattice thermal conductivity", "of": {"temperature_K": 300}, "method": {"name": "harmonic phonons by finite displacements in r²SCAN+rVV10", "program": "Our DFT code for the forces and phonopy 4.13 for the interpolation, with our own scripts for the force constants and sums", "known_error": "In our tests of r²SCAN, 11 of 136 crystals with a measured structure had an imaginary mode, and in 7 crystals whose lowest mode was at 20i to 73i cm⁻¹, VASP's lay within 9 cm⁻¹ of it."}, "notes": ["The remaining notes are on the crystal's structure and ground state.", "In a wide-gap oxide of Ti, V, Nb, Ta, Mo or W, the gap in r²SCAN+rVV10 is typically 0 to 15% below the measured edge of absorption, by our tests."], "caution": "The crystal's structure or ground state is in some doubt; see the notes after the results.", "structure": {"cell": {"a": 5.922, "c": 5.526}, "sites": [["Zr", "1a", 0, 0, 0], ["Mo", "2d", "1/3", "2/3", 0.3111], ["O", "2d", "1/3", "2/3", 0.6188], ["O", "6i", 0.1677, 0.8323, 0.2109]], "relaxed_in": "r²SCAN+rVV10", "starting_structure": "a calculated one from the Materials Project"}, "values": {"conductivity_W_per_m_K": null}, "ground_state": {"method": "r²SCAN+rVV10", "program": "our DFT code", "energy_above_hull_meV_per_atom": 33, "magnetic_order": "none"}, "notes_on_the_results": {"notes": ["No conductivity was calculated, since the Boltzmann equation needs every phonon to be real.", "There are imaginary modes at 1 of the 4 wavevectors that were calculated. The lowest calculated mode is 15i cm⁻¹ at L. It has 50% of its kinetic energy on O, 28% on Zr and 23% on Mo. O moves furthest. So the crystal would probably distort at 0 K, unless zero-point motion prevents it. Heat can make such a structure stable, which harmonic phonons can't show. The interpolation between the waves goes down to 28i cm⁻¹, which may be its own error.", "The remaining notes are on the crystal's structure and ground state.", "The crystal lies 33 meV per atom above another structure of this formula, a measured one (COD 1540280) in space group C2/c."]}, "run_times": {"this_property": ["Our DFT code, r²SCAN+rVV10 single point, 11 runs (11 atoms, 4×4×4 k-mesh): 7 to 13 s each on 4 vCPUs (AMD EPYC), summing to 2.1 min.", "Our DFT code, r²SCAN+rVV10 single point, 27 runs (22 atoms, 32 k-points): 7 to 13 s each on 16 vCPUs, summing to 4.4 min.", "Our DFT code, r²SCAN DFPT permittivity and Born charges with their ground state (11 atoms, 4×4×4 k-mesh, 4×4×4 k-mesh for the density and further k-points of its own for the field's response): 8 s on 16 vCPUs (Intel Xeon).", "phonopy, phonon spectrum and thermal properties from given force constants (11 atoms): 3 s on 4 vCPUs (AMD EPYC).", "phonopy, phonon density of states from given force constants (11 atoms): 2 s on 4 vCPUs (AMD EPYC).", "Together these used 81 vCPU-minutes."]}}